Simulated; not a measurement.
{"formula": "Sb2TeSe2", "space_group": "R3m", "property": "refractive index and optical absorption", "method": {"name": "r²SCAN with spin–orbit coupling, by independent particles, with the shift that would give HSE06's gap without the coupling, and without excitons, local fields or phonons", "program": "dft", "known_error": "In our tests it missed 15 measured gaps of compounds of Tl, Pb or Bi by 0.4 eV on average, mostly too low, and eight refractive indices were 4% too high."}, "notes": ["Each transition is smeared by 0.1 eV, which limits how well an onset is placed.", "The remaining notes are on the crystal's structure and ground state.", "The ground state's two gaps alone don't show whether spin–orbit coupling has inverted the bands.", "Without spin–orbit coupling, a narrow gap in r²SCAN+rVV10 of a compound of Sb, Te, Hg or Tl can be too wide as well as too narrow.", "With spin–orbit coupling a gap in r²SCAN+rVV10 is usually too narrow, unless the bands are inverted, so it needn't be nearer the real one than the gap without."], "caution": "Some of these results are doubtful; see the notes after them.", "structure": {"cell": {"a": 4.116, "c": 29.681}, "sites": [["Sb", "3a", 0, 0, 0], ["Sb", "3a", 0, 0, 0.2097], ["Te", "3a", 0, 0, 0.3928], ["Se", "3a", 0, 0, 0.6041], ["Se", "3a", 0, 0, 0.8258]], "relaxed_in": "r²SCAN+rVV10", "starting_structure": "a calculated one from the Materials Project"}, "values": {"refractive_index_at_long_wavelengths": 5.48, "electronic_permittivity": 30.0, "refractive_index_at_589_nm": 5.19, "refractive_index_at_589_nm_by_polarisation": {"across c": 4.81, "along c": 6.24}, "birefringence_at_long_wavelengths": 0.74, "birefringence_at_589_nm": 1.434, "abbe_number": null, "onset_of_direct_absorption_at_1_per_μm_eV": 0.4, "onset_above_band_gap_eV": 0.1, "onset_of_direct_absorption_at_10_per_μm_eV": 1.01, "direct_absorption_at_589_nm_per_μm": 70, "efficiency_of_an_ideal_solar_cell_0.5_μm_thick_by_direct_absorption_percent": 5.2}, "ground_state": {"method": "r²SCAN+rVV10", "program": "dft", "energy_above_hull_meV_per_atom": 9, "magnetic_order": "none"}, "notes_on_the_results": {"notes": ["Every transition is moved up by 0.08 eV, which without the coupling would make the least direct gap 0.64 eV, as in HSE06. The coupling narrows r²SCAN's least direct gap by 0.33 eV, to 0.22 eV, which the shift makes 0.31 eV. It narrows r²SCAN's band gap by 0.33 eV, and the same change turns the 0.64 eV in HSE06 into 0.31 eV.", "Some polarisation reaches 1 per μm at 0.37 eV, and at 0.68 eV all of them do, a spread of 0.30 eV. By axis, it is first reached at 0.37 eV across c and 0.68 eV along c.", "Up to 7 eV, the mean ε₂, smoothed, has a peak of 41 at 2.4 eV.", "Light of 589 nm lies above the direct gap, so the index there is the real part of a complex one, which we haven't tested and which can change fast with the wavelength. The mean index doesn't rise from 656 nm to 486, where it is 5.76 and 4.46, so it has no Abbe number.", "Sunlight (AM1.5G) offers 68.9 mA/cm² above the band gap of 0.31 eV, of which a film 500 nm thick on a mirror, with no reflection at its front, absorbs 66.5. With only the radiative loss of a perfect absorber with that gap, a film's efficiency would be 5.2%.", "Without the coupling, by the same functional and shift, absorption would reach 1 per μm at 0.64 eV, which is at its band gap of 0.64 eV; at 589 nm the absorption would be 72 per μm and the index 5.41; a film's efficiency would be 20.5%.", "Local fields would lower the index and the absorption most for light polarised perpendicular to its layers. In our tests on four layered semiconductors, that index less the one within the layers was 0.2 to 0.6 too high, so a large birefringence may be half the real one, and a small one many times too small or of the wrong sign. The coupling could be strong enough here to have inverted the bands, which this crystal's symmetry wouldn't show. If it has, this isn't an ordinary insulator's spectrum.", "The onsets share the error of HSE06's gap. In our tests on 27 semiconductors to which it gave under 1 eV, HSE06 missed the measured gap by 0.2 eV on average.", "The remaining notes are on the crystal's structure and ground state.", "Learned potentials relaxed some other structures of this formula and put them higher, and DFT didn't calculate them, so one may still be lower."]}, "run_times": {"this_property": ["r²SCAN single point, 2 runs (5 atoms): 4 s (100 k-points) and 9 s (338 k-points) on 4 vCPUs (AMD EPYC).", "r²SCAN single point with band energies, 3 runs (5 atoms, 200 k-points): from 10 s (bands at 10 k-points) to 19 s (bands at 104 k-points) on 4 vCPUs, summing to 47 s.", "HSE06 single point with band energies (5 atoms, 121 k-points, bands at 7 k-points): 1.9 min on 16 vCPUs (AMD EPYC).", "r²SCAN+SOC single point with band energies (5 atoms, 121 k-points, with a search for the band edges): 72 s on 16 vCPUs (Intel Xeon).", "r²SCAN+SOC ground state and band symmetries (5 atoms, 6×6×6 k-mesh): 17 s on 16 vCPUs (AMD EPYC).", "r²SCAN+SOC single point with independent-particle optics (5 atoms, 512 k-points, 4,096-point k-mesh for the optics, 54 empty bands): 5.6 min on 16 vCPUs (AMD EPYC).", "r²SCAN single point with independent-particle optics (5 atoms, 512 k-points, 4,096-point k-mesh for the optics, 27 empty bands): 41 s on 16 vCPUs (AMD EPYC).", "r²SCAN single point with independent-particle optics (5 atoms, 338 k-points, 27 empty bands): 19 min on 4 vCPUs (AMD EPYC).", "Together these used 3.9 vCPU-hours."]}}